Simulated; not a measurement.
{"formula": "Ti4Fe3Ir", "space_group": "P4/mmm", "property": "magnetic ground state among collinear orders", "method": {"name": "r²SCAN", "program": "dft", "known_error": "On metals of V to Ni other than oxides and halides in our tests, it told rightly whether a magnet has a net moment or is an antiferromagnet in 82 of 96, made strong magnets' net moments 14% too large on average, and gave moments to 13 of 22 that have no magnetic order."}, "notes": ["The moments are spins alone, and a site's is that within a sphere whose radius is about 0.4 of its atom's shortest bond.", "A label such as Ti1 counts that element's sites, in the structure's order.", "The values with spin–orbit coupling rest on a further run, with no atom moved and the spins started along c. All the others leave it out.", "The polarisation is averaged over about 0.1 eV.", "Moments that are too large can reverse the polarisation's sign, as they do in iron.", "r²SCAN puts the magnetic metals Cr, Fe and Co too low in energy beside many of their compounds, so one that has been made can seem unstable, most of all where that element is among its competing phases.", "In our tests r²SCAN made most magnetic metals' net moments too large, a few by over half. A weak moment can be several times too large, and even a large one may not be real."], "caution": "Some of these results are doubtful; see the notes after them.", "values": {"magnetic_order": "ferrimagnetic", "kind_of_order_is_decided_in_this_method": true, "net_moment_μB_per_formula_unit": 1.0, "magnetisation_T": 0.11, "site_moments_μB": {"Ti1": -0.72, "Ti2": -0.43, "Fe1": 1.53, "Fe2": 1.49, "Ir": 0.07}, "spin_polarisation_at_fermi_level_percent": 38, "with_spin_orbit": {"sizes_of_spin_moments_μB": {"Ti": {"from": 0.44, "to": 0.73}, "Fe": 1.5}, "net_spin_moment_μB_per_formula_unit": 0.95}, "without_it_on_the_same_k_points": {"sizes_of_spin_moments_μB": {"Ti": {"from": 0.44, "to": 0.73}, "Fe": 1.51}, "net_spin_moment_μB_per_formula_unit": 0.96}, "list_of_orders": [{"order": "the ground state's order (spins opposed in all of the Fe1–Ti1 pairs at 2.59 Å, none of the Fe1–Fe1 pairs at 3.00 Å, none of the Fe1–Fe2 pairs at 3.01 Å and none of the Fe2–Fe2 pairs at 6.08 Å)", "energy_meV_per_magnetic_atom": 0}, {"order": "spins opposed in all of the Fe1–Ti1 pairs at 2.59 Å, none of the Fe1–Fe1 pairs at 3.00 Å, none of the Fe1–Fe2 pairs at 3.01 Å and all of the Fe2–Fe2 pairs at 6.08 Å", "energy_meV_per_magnetic_atom": 12.1}, {"order": "spins opposed in all of the Fe1–Ti1 pairs at 2.59 Å, none of the Fe1–Fe1 pairs at 3.00 Å, half of the Fe1–Fe2 pairs at 3.01 Å and all of the Fe2–Fe2 pairs at 6.08 Å (0.6 μB on only half of the Ti)", "energy_meV_per_magnetic_atom": 27}]}, "structure": {"cell": {"a": 3.005, "c": 12.096}, "sites": [["Ti", "2g", 0, 0, 0.1218], ["Ti", "2g", 0, 0, 0.3642], ["Fe", "1c", 0.5, 0.5, 0], ["Fe", "2h", 0.5, 0.5, 0.2488], ["Ir", "1d", 0.5, 0.5, 0.5]], "relaxed_in": "r²SCAN", "starting_structure": "a calculated one from the Alexandria database"}, "ground_state": {"method": "r²SCAN", "program": "dft", "energy_above_hull_meV_per_atom": 18}, "notes_on_the_results": {"notes": ["By their coarse meshes of k-points, the list's energies can be several meV off.", "This is the lowest state found from 37 collinear starts. The list's distances and energies, per Fe, are from rougher runs with fewer k-points, on the structure relaxed from parallel spins. Some spins of a parallel start turned over by themselves, so there is no relaxed parallel state to compare with. The list leaves out further states, from +38 up."]}}